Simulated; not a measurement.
{"formula": "CaPt2AlSn", "space_group": "P4/nmm", "property": "Mössbauer parameters", "of": {"nucleus": "119Sn"}, "method": {"name": "r²SCAN", "program": "dft", "known_error": "In our tests its isomer shifts missed 27 measured ones by 0.12 mm/s on average, and its splittings were typically a quarter off, and too large for tin(II)."}, "notes": ["The parameters are for atoms at rest. Velocities are for the γ ray of 23.87 keV. The splitting has the sign of eQVzz, for the excited level's tabulated quadrupole moment Q of −132 mb (Stone, IAEA, INDC(NDS)-0833, 2021).", "The isomer shift is against CaSnO₃ or SnO₂, from the density at the nucleus by a straight line that is fitted to the measured shifts of 27 sites. How well it ranks similar crystals hasn't been tested.", "Spin–orbit coupling is left out, which can move the gradients at and beside Pt and Sn. In our tests it moved some heavy elements' by next to nothing, and Bi's in Bi₂Se₃ by over half."], "structure": {"origin_choice": 2, "cell": {"a": 4.233, "c": 11.31}, "sites": [["Ca", "2c", 0.25, 0.25, 0.2642], ["Pt", "2a", 0.75, 0.25, 0], ["Pt", "2c", 0.25, 0.25, 0.6225], ["Al", "2b", 0.75, 0.25, 0.5], ["Sn", "2c", 0.25, 0.25, 0.8575]], "relaxed_in": "r²SCAN", "starting_structure": "a guess, made by putting other elements into a known structure and scaling its cell"}, "values": {"sites": {"Sn": {"isomer_shift_mm_per_s": 1.67, "quadrupole_splitting_mm_per_s": 0.6, "Vzz_1e21_V_per_m2": -7.22, "asymmetry": 0, "Vzz_axis": "along c (towards a neighbouring Pt)"}}}, "ground_state": {"method": "r²SCAN", "program": "dft", "energy_above_hull_meV_per_atom": 118, "magnetic_order": "none"}, "notes_on_the_results": {"notes": ["By Löwdin's projections, Sn's valence shell holds 1.44 s and 2.94 p electrons, of which the p orbital along the axis of Vzz holds 0.99 electrons, and the two across it 0.97 each on average. These counts move charge from anions to cations, so they compare only between sites with like neighbours, and to about 0.03 electron. In our tests an imbalance of under 0.2 electron followed the gradient poorly. In a few test crystals an s electron was worth about +3.6 mm/s of shift, and a p electron −0.4."]}, "run_times": {"this_property": ["r²SCAN single point with electric field gradients, 2 runs (10 atoms): 9 s (968 k-points) and 14 s (1,960 k-points) on 16 vCPUs (AMD EPYC).", "r²SCAN single point (10 atoms, 432 k-points): 29 s on 4 vCPUs (AMD EPYC).", "Together these used 8.1 vCPU-minutes."]}}